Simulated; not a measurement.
{"formula": "Mn4CoNi3Ge4", "space_group": "Pm", "property": "altermagnetism and spin splitting", "method": {"name": "r²SCAN", "program": "dft", "known_error": "Its classing of a given order agreed with a second analysis for all 137 antiferromagnets in our tests, so it is as sure as the calculated order and structure."}, "notes": ["The remaining notes are on the crystal's structure and ground state.", "r²SCAN puts the magnetic metals Cr, Fe and Co too low in energy beside many of their compounds, so one that has been made can seem unstable, most of all where that element is among its competing phases.", "r²SCAN can give a metal moments that are too large, or that the real one lacks, and can choose the wrong order.", "r²SCAN's large moments on Mn made several metals' volumes over 5% too large in our tests."], "caution": "The crystal's structure or ground state is in some doubt; see the notes after the results.", "values": {"is_altermagnet": false, "largest_spin_moment_within_a_sphere_μB": 3.69}, "structure": {"cell": {"a": 6.019, "b": 3.739, "c": 7.087, "beta": 89.95}, "sites": [["Mn", "1a", 0, 0, 0], ["Mn", "1a", 0.5037, 0, 0.1415], ["Mn", "1b", 0.0579, 0.5, 0.6434], ["Mn", "1b", 0.5651, 0.5, 0.5022], ["Co", "1a", 0.8738, 0, 0.3818], ["Ni", "1a", 0.3794, 0, 0.7642], ["Ni", "1b", 0.1805, 0.5, 0.2646], ["Ni", "1b", 0.6703, 0.5, 0.8831], ["Ge", "1a", 0.2652, 0, 0.4483], ["Ge", "1a", 0.7646, 0, 0.6994], ["Ge", "1b", 0.2878, 0.5, 0.9483], ["Ge", "1b", 0.7969, 0.5, 0.1964]], "relaxed_in": "r²SCAN", "starting_structure": "a calculated one from the Materials Project"}, "ground_state": {"method": "r²SCAN", "program": "dft", "energy_above_hull_meV_per_atom": 25, "magnetic_order": "antiferromagnetic", "kind_of_order_is_decided_in_this_method": false}, "notes_on_the_results": {"notes": ["In the calculated order, spins are parallel out to 2.77 Å, and opposed in all of the Co–Mn1 pairs at 2.81 Å and in all of the Co–Mn3 pairs at 2.86 Å. An element's sites are numbered as they come in the structure. The real crystal's pattern can be another.", "It isn't an altermagnet, since a translation takes one spin's atoms to the other's, which makes the two spins' bands the same at every k-point. None of the orders that were searched is one.", "The remaining notes are on the crystal's structure and ground state.", "The magnetic order is undecided, since the lowest states are too close to rank with confidence."]}}